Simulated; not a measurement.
{"formula": "MnGa", "space_group": "I4_1/amd", "property": "magnetic ground state among collinear orders", "method": {"name": "r²SCAN", "program": "dft", "known_error": "On metals of V to Ni other than oxides and halides in our tests, it told rightly whether a magnet has a net moment or is an antiferromagnet in 82 of 96, made strong magnets' net moments 14% too large on average, and gave moments to 13 of 22 that have no magnetic order. Its competing phases and elements may have used any of our builds. Put on one zero, their energies agreed within 0.13 meV per atom in nine of ten, but about one magnetic run in fifty ended in another state."}, "notes": ["The moments are spins alone, and a site's is that within a sphere whose radius is about 0.4 of its atom's shortest bond.", "Moments that are too large can reverse the polarisation's sign, as they do in iron.", "In our tests r²SCAN made most magnetic metals' net moments too large, a few by over half. A weak moment can be several times too large, and even a large one may not be real.", "r²SCAN's large moments on Mn made several metals' volumes over 5% too large in our tests."], "caution": "Some of these results are doubtful; see the notes after them.", "values": {"magnetic_order": "ferromagnetic", "kind_of_order_is_decided_in_this_method": true, "net_moment_μB_per_formula_unit": 3.11, "magnetisation_T": 1.29, "site_moments_μB": {"Mn": 3.31, "Ga": -0.15}, "spin_polarisation_at_fermi_level_percent": -35, "list_of_orders": [{"order": "parallel spins", "energy_meV_per_magnetic_atom": 0}, {"order": "spins opposed in 1/4 of the Mn–Mn pairs at 2.79 Å, half at 3.65 Å and 3/4 at 6.60 Å", "energy_meV_per_magnetic_atom": 62}, {"order": "spins opposed in 1/4 of the Mn–Mn pairs at 2.79 Å, half at 3.65 Å and 1/4 at 6.60 Å", "energy_meV_per_magnetic_atom": 70}, {"order": "spins opposed in half of the Mn–Mn pairs at 2.79 Å, none at 3.65 Å and half at 6.60 Å", "energy_meV_per_magnetic_atom": 115}, {"order": "spins opposed in all of the Mn–Mn pairs at 2.79 Å, none at 3.65 Å and all at 6.60 Å", "energy_meV_per_magnetic_atom": 244}]}, "measured": ["Measured on MnGa (L1_0, P4/mmm): saturation magnetisation 0.78 T."], "structure": {"origin_choice": 2, "cell": {"a": 3.65, "c": 8.458}, "sites": [["Mn", "4a", 0, 0.75, 0.125], ["Ga", "4b", 0, 0.25, 0.375]], "relaxed_in": "r²SCAN", "starting_structure": "a calculated one from the Alexandria database"}, "ground_state": {"method": "r²SCAN", "program": "dft", "energy_above_hull_meV_per_atom": 27}, "notes_on_the_results": {"notes": ["By their coarse meshes of k-points, the list's energies can be several meV off.", "The polarisation is averaged over about 0.1 eV, and is negative since it favours the minority spin.", "The crystal lies 27 meV per atom above another structure of this formula, one from the Materials Project in space group P4/mmm.", "This is the lowest state found from seven collinear starts. The list's distances and energies, per Mn, are from rougher runs with fewer k-points, on the structure relaxed from parallel spins. With the two compared states relaxed and with the full k-points, the best other state lies 47 meV per Mn higher. The list leaves out further states, from +211 up."]}}